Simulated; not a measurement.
{"formula": "Mg3(PO4)2", "space_group": "P2_1/c", "property": "band gap", "method": {"name": "HSE06, without phonons or spin–orbit coupling, but for the values that name the coupling", "program": "dft"}, "structure": {"cell": {"a": 5.899, "b": 4.735, "c": 10.198, "beta": 90.6}, "sites": [["Mg", "2a", 0, 0, 0], ["Mg", "4e", 0.2614, 0.0121, 0.7228], ["P", "4e", 0.2444, 0.5756, 0.903], ["O", "4e", 0.033, 0.7306, 0.8384], ["O", "4e", 0.2249, 0.2454, 0.3957], ["O", "4e", 0.2437, 0.6876, 0.0445], ["O", "4e", 0.442, 0.6911, 0.8231]], "relaxed_in": "r²SCAN", "starting_structure": "a calculated one from the Materials Project"}, "values": {"band_gap_eV": 7.3, "gap_type": "direct", "valence_top_at": "Γ", "conduction_bottom_at": "Γ", "least_direct_gap_eV": 7.3, "band_gap_with_spin_orbit_eV": 7.3}, "ground_state": {"method": "r²SCAN", "program": "dft", "energy_above_hull_meV_per_atom": 0, "band_gap_eV": 6.17, "magnetic_order": "none"}, "notes_on_the_results": {"notes": ["Spin–orbit coupling doesn't change the gap in r²SCAN on this structure, and so is taken not to change HSE06's."], "on_the_method": {"known_error": "In our tests on 19 crystals other than halides to which it gave over 6 eV, HSE06 missed the measured gap, mostly an edge of absorption, by 0.65 eV on average, and was usually too narrow."}}, "run_times": {"this_property": ["HSE06 single point (26 atoms, 16 k-points): 12 s on 16 vCPUs (AMD EPYC).", "r²SCAN+SOC single point with band energies (26 atoms, 36 k-points, with a search for the band edges over many further k-points): 18 s on 16 vCPUs (AMD EPYC).", "Together these used 8.0 vCPU-minutes.", "Of these, the runs added for a study of the band edges with spin–orbit coupling (methods run: r²SCAN+SOC) used 4.8 vCPU-minutes.", "A calculation may also rest on runs that weren't added for it."]}}